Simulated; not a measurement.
{"formula": "Sr3Pt2", "space_group": "R-3", "property": "orbital make-up of the electronic states", "method": {"name": "r²SCAN, with Löwdin's projections of the states", "program": "our DFT code", "known_error": "In our tests on 61 crystals, our DFT code and VASP agreed within 0.05 eV on a centre and 1 point on a share nine times in ten, but another choice of orbitals often changes a share by 10 to 60% of itself, and typically moves a centre by 0.1 eV, or by 0.3 for an early metal's d and 0.7 for a metal's p."}, "notes": ["Our DFT code projects the states on free atoms' orbitals, made orthogonal by Löwdin's method, and our own script averages over energy, so counts and shares are approximate.", "A shell's centre is the mean energy of the middle 80% of its filled states, over all its element's atoms, and its marks are the means around their 10% and 90% points. Its count includes its share of the bonds, so a formally empty shell has one too.", "Energies are from the Fermi level, and states are counted down to −12 eV. A shell may have gaps between its marks, so its centre is a mean and needn't be a level. Weight in a distant band can pull a mark far out, and the centre too.", "Densities of states are of both spins, and are converged to about 5%, except beside narrow peaks and in dips. Those at the Fermi level are averaged over about 0.1 eV, so beside a steep edge they take in its tail.", "The rest of the states lies in shells that aren't named, such as most elements' outer s, or in no orbital, as between the atoms. Most metals' empty p shells aren't projected on, so their neighbours' counts and shares take in part of that weight.", "The empty d shell of Sr is projected on for the shares, and not for the counts.", "The d shell of Sr is wide enough to take in part of the neighbours' states, so its weight at the Fermi level can be too high.", "These states are calculated without spin–orbit coupling, which would split Pt 5d."], "values": {"filled_shells": {"Pt 5d": {"electrons_per_atom": 9.6, "centre_eV": -2.66, "lower_mark_eV": -3.3, "upper_mark_eV": -1.9}}, "states_at_the_fermi_level_per_eV_per_atom": 0.39, "mean_states_per_eV_per_atom_in_ranges_from_the_fermi_level": {"−1.5 to 0 eV": 0.33, "−0.3 to 0 eV": 0.4, "0 to 0.3 eV": 0.35, "0 to 1.5 eV": 0.64}, "shares_at_the_fermi_level_percent": {"Sr 4d": 57, "Pt 5d": 10, "the rest": 33}, "states_at_the_fermi_level_per_eV_per_atom_of_its_element": {"Sr 4d": 0.37, "Pt 5d": 0.099}}, "structure": {"cell": {"a": 9.327, "c": 17.769}, "sites": [["Sr", "3a", 0, 0, 0], ["Sr", "6c", 0, 0, 0.2009], ["Sr", "18f", 0.014, 0.2663, 0.5936], ["Pt", "18f", 0.0213, 0.6068, 0.5654]], "relaxed_in": "r²SCAN", "starting_structure": "a calculated one from the Materials Project"}, "ground_state": {"method": "r²SCAN", "program": "our DFT code", "energy_above_hull_meV_per_atom": 0, "magnetic_order": "none"}, "notes_on_the_results": {"notes": ["Within 1.5 eV of the Fermi level the density of states, per eV and atom and averaged over about 0.1 eV, is highest (1.06) at the upper end of that range. Unaveraged, it is under 0.002, as in a gap or a very light band, from about −1.37 to −1.02 eV."]}, "run_times": {"this_property": ["Our DFT code, r²SCAN single point with density of states, 2 runs (15 atoms, 5×5×5 k-mesh, 9×9×9 k-mesh for the density of states): 44 to 45 s each on 16 vCPUs (AMD EPYC).", "Of these, the runs added for the analysis of the shells (methods run: r²SCAN) used 12 vCPU-minutes.", "Of these, the runs added for the analysis of the Fermi level (methods run: r²SCAN) used 12 vCPU-minutes.", "A calculation may also rest on runs that weren't added for it."]}}